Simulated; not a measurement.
{"formula": "Sr2Ni17", "space_group": "R-3m", "property": "electric field gradients and quadrupole couplings", "method": {"name": "r²SCAN", "program": "our DFT code", "known_error": "In our tests on 74 crystals, none a known magnet or with a U, 83 quadrupole couplings lay typically 10% from the measured ones, but small ones can be far off, and in four salts with nearly degenerate d orbitals Fe's Mössbauer splittings were mostly 1.6 to 3 times too large."}, "notes": ["The gradients are for atoms at rest. Vzz is the tensor's principal value of largest size. A coupling is the size of eQVzz/h, for the isotope's tabulated quadrupole moment Q (Stone, IAEA, INDC(NDS)-0833, 2021). A site's number counts its element's sites in the structure's order.", "The gradient at Ni1, Ni2, Ni3 and Ni4 is less sure than the known error says. In our repeats of gradients over 0.3 × 10²¹ V/m² that passed our other checks, our DFT code's and VASP's sizes differed by over a quarter at 17 of 48 sites of Ni and 12 of 44 of Ir, against 4% of all others.", "The gradients are those of the magnetic state, whose order, uneven filling of the orbitals or slight distortion can give a site a gradient or an asymmetry that the structure's symmetry forbids. Where it makes a site's atoms differ, the largest is given. An NQR line leaves out the hyperfine field of that order, which would split it.", "The remaining notes are on the crystal's structure and ground state.", "r²SCAN can give a metal moments that are too large, or that the real one lacks, and can choose the wrong order."], "caution": "Some of these results are doubtful; see the notes after them.", "structure": {"cell": {"a": 8.374, "c": 12.057}, "sites": [["Sr", "6c", 0, 0, 0.3443], ["Ni", "6c", 0, 0, 0.0965], ["Ni", "9d", 0.5, 0, 0.5], ["Ni", "18f", 0.2838, 0, 0], ["Ni", "18h", 0.1626, 0.8374, 0.1769]], "relaxed_in": "r²SCAN", "starting_structure": "a calculated one from the Alexandria database"}, "values": {"sites": {"Sr": {"Vzz_1e21_V_per_m2": 3.07, "asymmetry": 0.0, "isotope": "87Sr", "quadrupole_coupling_size_MHz": 22.7, "highest_NQR_line_MHz": 3.78}, "Ni1": {"Vzz_1e21_V_per_m2": 1.54, "asymmetry": 0.0, "Vzz_axis": "along c (towards a neighbouring Ni)", "isotope": "61Ni", "quadrupole_coupling_size_MHz": 6.03, "highest_NQR_line_MHz": 3.02}, "Ni2": {"Vzz_1e21_V_per_m2": 0.52, "asymmetry": 0.21, "Vzz_axis": "at 78° to its shortest bond (to Ni)", "isotope": "61Ni", "quadrupole_coupling_size_MHz": 2.02, "highest_NQR_line_MHz": 1.02}, "Ni3": {"Vzz_1e21_V_per_m2": -2.8, "asymmetry": 0.36, "Vzz_axis": "at 21° to its shortest bond (to Ni)", "isotope": "61Ni", "quadrupole_coupling_size_MHz": 11.0, "highest_NQR_line_MHz": 5.59}, "Ni4": {"Vzz_1e21_V_per_m2": 1.81, "asymmetry": 0.69, "Vzz_axis": "at 86° to its shortest bond (to Ni)", "isotope": "61Ni", "quadrupole_coupling_size_MHz": 7.08, "highest_NQR_line_MHz": 3.81}}}, "ground_state": {"method": "r²SCAN", "program": "our DFT code", "energy_above_hull_meV_per_atom": 42, "magnetic_order": "ferromagnetic"}, "notes_on_the_results": {"notes": ["By Löwdin's projections, Ni1's d orbitals hold 8.83 electrons, and dxy + dx²−y² − (dxz + dyz)/2 − dz² is −0.03, with z along the axis of Vzz; Ni3's d orbitals hold 8.81 electrons, and dxy + dx²−y² − (dxz + dyz)/2 − dz² is +0.02, with z along the axis of Vzz; Ni4's d orbitals hold 8.83 electrons, and dxy + dx²−y² − (dxz + dyz)/2 − dz² is 0.00, with z along the axis of Vzz. These counts move charge from anions to cations, so they compare only between sites with like neighbours, and to about 0.03 electron. A positive imbalance makes Vzz more positive, but uneven p orbitals, which aren't counted, often outweigh it.", "At Sr, a coarser mesh of k-points may change the gradient by up to a quarter, or by 0.04 × 10²¹ V/m² where it is small."]}, "run_times": {"this_property": ["Our DFT code, r²SCAN single point with electric field gradients, 2 runs (19 atoms, spin-polarised): 2.0 min (400 k-points) and 4.1 min (864 k-points) on 16 vCPUs (Intel Xeon).", "Our DFT code, r²SCAN single point (19 atoms, 400 k-points, spin-polarised): 1.7 min on 16 vCPUs (Intel Xeon).", "Together these used 2.1 vCPU-hours."]}}